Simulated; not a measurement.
{"material": "rutile TiO₂ with 1 Hf for Ti in 8 formula units, as a (110) film clamped to the lattice of RuO₂", "wanted": "its permittivity, soft modes and gap, as a capacitor's dielectric", "series": ["rutile TiO₂ with 1 M for Ti in 8 formula units, as a (110) film clamped to the lattice of RuO₂: M changes", "rutile TiO₂ with 1 Hf for Ti in 8 formula units, as a (hkl) film clamped to the lattice of RuO₂: the film's plane changes", "rutile TiO₂ with 1 Hf for Ti in 8 formula units, as a (110) film clamped to the lattice of an electrode: the electrode changes"], "method": "Plane-wave PAW DFT in VASP 6.6.1 (a patched build, r10), at 0 K and without spin, in a neutral periodic cell, Ti₇HfO₁₆. It has a cutoff of 600 eV, mostly the GW potentials, a correction for Pulay stress, and 16 k-points, moved a quarter of a step off Γ. The learned potential PET-MAD searched for distortions from 33 shaken starts, and PBEsol relaxed its lowest minimum. Each functional relaxed the atoms and the lattice itself, and went on downhill wherever a vibration at Γ was unstable, alone or with a strain, whose stiffness was taken from the learned potential. So only distortions with this cell's period were tried. The film is a bulk cell with no surfaces, which can stretch and shear out of its plane. Its strain is counted from the stress-free cell's lattice in the same functional, with the shear that its dopants' order gives it, and is positive in tension. The electrode gives only its lattice, which is relaxed in that functional without spin. The misfit is between the two crystals' lattices, each averaged to its ideal phase's symmetry. Force constants are by central differences: along all 69 directions in PBEsol, and along the soft and polar ones (17 in r²SCAN+rVV10 and 24 in the LDA) in the others, with PBEsol's between the rest. Optical permittivities and Born charges are by perturbation theory, which VASP doesn't have for meta-GGAs. So each permittivity that is labelled r²SCAN+rVV10 has that functional's structure and forces, but PBEsol's optical part and Born charges on that structure. For fields of 1 MV/cm, the atoms are relaxed at fixed strain under the field's forces on their zero-field Born charges, with the symmetry that the field leaves. Gaps are on a finer mesh through Γ. A hybrid's is for the r²SCAN+rVV10 structure, as PBEsol's gap there plus the hybrid's change from it on a coarse mesh. The dielectric-dependent hybrid is PBE0 with its share of exact exchange set to 1 over PBEsol's mean optical permittivity there.", "definitions": "Permittivities are relative and at fixed strain, for one domain with classical ions at 0 K, and have no part from moving walls, hopping defects or carriers. a, b and c are the conventional axes of the ideal rutile structure, as this cell deforms them. Where it shears them, values along a, b and c are along the three perpendicular directions that lie nearest to them. A mean is a third of the trace. A numerical range is for every force constant being 0.1 eV/Å² stiffer or softer, and a permittivity is given as over a value where a direction that carries a dipole is too flat to resolve. The permittivity between two fields is the change in electric displacement over the change in field, each applied to the relaxed cell. An axis's soft mode is the lowest transverse vibration that gives at least a tenth of the ions' permittivity along it, or else the one that gives most. Where several give about a tenth, a slight change in the forces can change which that is. Even with no strain, a film's plane can split equal vibrations, and so their share. A negative frequency is an imaginary one. A polar distortion is one that allows a polarisation which the ions on their ideal sites wouldn't, and may be only a dopant's off-centring. Shifts are from the nearest ideal sites, less the anions' mean shift. Their polarisation has no part from the electrons, and includes that of the atoms that move around a dopant or vacancy, which isn't ferroelectricity. Space groups hold within 0.012 Å, and coordinations are Hoppe's effective ones. A cell's framework is the bonds of the cations on Ti's sites, up to 1.3 times each one's mean length. The cell counts as its phase while it keeps most of the ideal framework's bonds, gains few others, and keeps roughly its shape, so it may be tilted, distorted, or rebuilt around a dopant.", "known_errors": ["Against measurements, where the first method is judged by marks that were set beforehand. In these checks alone, a cell with any polar distortion counts as having a 1/ε of 0, since none of the measured crystals is ferroelectric.", "1/ε of rutile, anatase, SnO₂ and GeO₂ at room temperature, in r²SCAN+rVV10, PBEsol and the LDA: 7 values are off by a mean 27%, 31% and 21%, or with signs −23%, −31% and −19% (mark 20%). That misses.", "1/ε of rutile, titanates and BaZrO₃ under 50 K, in r²SCAN+rVV10, PBEsol and the LDA: 6 values are off by a mean 32%, 49% and 31%, or with signs −27%, −49% and −2.7% (mark 20%). That misses.", "1/ε between undoped oxides or their axes, in r²SCAN+rVV10, PBEsol and the LDA: 20 changes are off by 23%, 24% and 26% of their mean size (mark 50%); the sign is right in 20, 20 and 20 of 20 (mark 80%). That passes. Scored again afterwards, with each polar cell's own permittivity: 20 changes are off by 24%, 26% and 26% of their mean size; the sign is right in 20, 19 and 20 of 20.", "1/ε with doping or alloying, in rutile, perovskites and MgO, where Al in rutile has only a sign, in r²SCAN+rVV10, PBEsol and the LDA: 7 changes are off by 132%, 122% and 136% of their mean size (mark 50%); the sign is right in 8, 5 and 7 of 10 (mark 80%). That misses. Scored again afterwards, with each polar cell's own permittivity: 7 changes are off by 62%, 72% and 63% of their mean size; the sign is right in 8, 6 and 7 of 10.", "Anatase's soft mode under strain, with no measurement on strained rutile, in r²SCAN+rVV10, PBEsol and the LDA: 3 changes are off by 113%, 121% and 62% of their mean size (mark 50%); the sign is right in 3, 3 and 3 of 3 (mark 100%). That misses.", "SrTiO₃'s permittivity between ±1 MV/cm at room temperature, from a fit that is probably extrapolated, and which of two directions in rutile a field lowers more, in r²SCAN+rVV10, PBEsol and the LDA: 1 value is off by 39%, 54% and 17%, or with signs 39%, 54% and 17% (mark 30%); the sign is right in 1, 1 and 1 of 1 (mark 100%). That misses.", "Undoped oxides' soft modes at room temperature, in r²SCAN+rVV10, PBEsol and the LDA: 11 values are off by a mean 17%, 27% and 15%, or with signs −14%, −27% and −9% (mark 15%). That misses.", "Lattice constants from rutile to RuO₂, IrO₂ and SnO₂, in r²SCAN+rVV10, PBEsol and the LDA: 6 changes are off by 10%, 17% and 16% of their mean size (mark 20%); the sign is right in 6, 6 and 6 of 6 (mark 100%). That passes.", "Undoped oxides' lattice constants at room temperature, in r²SCAN+rVV10, PBEsol and the LDA: 12 values are off by a mean 0.2%, 0.3% and 1.2%, or with signs −0.2%, −0.3% and −1.2% (mark 0.5%). That passes.", "Undoped oxides' optical permittivity, which for the first method is PBEsol's on its structure, in r²SCAN+rVV10, PBEsol and the LDA: 7 values are off by a mean 15%, 16% and 15%, or with signs 15%, 16% and 15% (mark 10%). That misses.", "Undoped oxides' gaps, mostly optical ones, in HSE06, the dielectric-dependent hybrid, r²SCAN+rVV10, PBEsol and the LDA: 18 values are off by a mean 8%, 6%, 29%, 42% and 40%, or with signs −2.6%, 3.0%, −29%, −42% and −40% (mark 10%); 11 changes are off by 38%, 20%, 38%, 48% and 43% of their mean size (mark 50%); the sign is right in 10, 11, 10, 9 and 10 of 11 (mark 80%). That passes.", "Undoped rutile TiO₂ is much too soft here. Its permittivity in r²SCAN+rVV10 is about 270 along a and 440 along c, against a measured 90 and 167 at room temperature, and 115 and 251 at 4 K (Samara and Peercy). So it probably turns polar too readily with strain or dopants. In PBEsol even the stress-free crystal distorts, by its vibration at (½, ½, ¼), which the real one doesn't.", "A ferroelectric cell's permittivity is that of one frozen domain. So a dopant or strain that makes it more polar can lower it here, and yet raise it at room temperature, by bringing the Curie point nearer. No such permittivity has a check against measurements.", "A finer k-mesh moved a soft mode's force constant by up to 0.1 eV/Å² in rutile, anatase and SrTiO₃, which is about 3% of a permittivity of 100, and 30% of one of 1,000. Equivalent axes can differ by as much. Four cases were repeated whole on finer meshes, which moved their gaps by under 1%.", "In the first 63 repeats in Quantum ESPRESSO, with other potentials, PBEsol's 1/ε differed by a median 3%. Soft crystals differed more: KTaO₃'s permittivity was about 330 here and 2,500 there, and BaO's 109 and 75.", "A doped cell is one arrangement, and not an average over them. So the arrangement, and the cell's shape, can decide the sign of a change, and of a trend with the share.", "The learned potential slightly favours polar forms. Of the first 135 cells that were searched again from another seed, two ended lower, by 1 and 4 meV per formula unit. "], "doubts": ["Some of these results are doubtful; see the notes after them."], "static_permittivity_normal_to_the_film": {"PBEsol": 186, "LDA": 423}, "principal_static_permittivities": {"PBEsol": [182, 274, 477], "LDA": [225, 423, 1070]}, "normal to the film": {"static_permittivity's_numerical_range": {"PBEsol": [172, 204], "LDA": [358, "no upper bound"]}, "permittivity_between_fields_of_±1_MV_per_cm": {"PBEsol": 336, "LDA": 285}, "polarisation_gained_in_each_field_uC_per_cm2": {"PBEsol": [24.79, 34.58], "LDA": [21.77, 28.58]}, "energy_stored_in_each_field_J_per_cm3": {"PBEsol": [7.74, 7.67], "LDA": [7.5, 7.48]}}, "its_share_of_the_ions'_permittivity": {"PBEsol": [0.25, 0.48, 0.15], "LDA": [0.15, 0.11, 0.24]}, "the_cell's_lowest_and_highest_optical_vibration_per_cm": {"PBEsol": [34, 853]}, "gap_eV": {"PBEsol": 2.0, "LDA": 1.93, "HSE06": 3.58, "dielectric-dependent hybrid": 3.21}, "dielectric-dependent_hybrid's_share_of_exact_exchange": 0.133, "space_group": {"r²SCAN+rVV10": "Cm, with a polar distortion", "PBEsol": "P1, with a polar distortion", "LDA": "P1, with a polar distortion"}, "a_b_c_A": {"PBEsol": [4.529, 4.529, 3.094], "LDA": [4.481, 4.481, 3.077]}, "angles_deg": {"PBEsol": [90.0, 90.0, 89.1], "LDA": [90.0, 90.0, 89.1]}, "volume_per_formula_unit_A3": {"PBEsol": 31.73, "LDA": 30.89}, "polarisation_of_the_ions'_shifts_by_formal_charges_uC_per_cm2": {"PBEsol": 9.7, "LDA": 2.3}, "as_a_film": {"electrode's_a_c_A": {"PBEsol": [4.466, 3.094], "LDA": [4.43, 3.077]}, "strain_of_a_c_that_sets_the_plane_percent": {"PBEsol": [-3.56, 3.94], "LDA": [-3.41, 4.12]}, "energy_over_the_stress-free_cell_meV_per_formula_unit": {"PBEsol": 71.9, "LDA": 80.2}}, "notes_on_the_results": {"doubts": ["In the LDA a vibration that carries a dipole is so soft that the static permittivity normal to the film is uncertain by more than 20%.", "The functionals differ more than twofold on the polarisation of its ions' shifts, so their static permittivities are for different states.", "The dopants have one of several orientations to the film, the same at every strain. In the stress-free cell, PBEsol's permittivity is 243 normal to this plane, and 169 to 243 over the planes that are equivalent without dopants or distortions.", "In r²SCAN+rVV10, PBEsol and the LDA a field of 1 MV/cm seems to switch the cell to another polarisation or form, which may even lie slightly lower, so the permittivity between the fields includes that jump, and may not be reversible.", "In r²SCAN+rVV10, PBEsol and the LDA the cell is polar, so its permittivity may be a frozen ferroelectric's, and far from that at room temperature.", "In r²SCAN+rVV10 a vibration is so flat that the space group, and the directions of any tilts or polarisation, aren't settled."]}, "run_times": ["a search with the learned potential PET-MAD, 3 runs (12 to 24 atoms): 31 to 170 s each on 16 vCPUs (AMD EPYC).", "PBEsol relaxation in VASP, 5 runs (12 to 24 atoms): 155 to 679 s each on 16 vCPUs (AMD EPYC, Intel Xeon).", "PBEsol forces on displaced atoms in VASP, 16 runs (24 atoms): 677 to 1,309 s each on 16 vCPUs (AMD EPYC, Intel Xeon).", "r²SCAN+rVV10 relaxation in VASP, 5 runs (12 to 24 atoms): 988 to 1,490 s each on 16 vCPUs (AMD EPYC, Intel Xeon).", "PBEsol permittivity and Born charges by perturbation theory in VASP, 3 runs (24 atoms): 1,042 to 1,171 s each on 16 vCPUs (AMD EPYC).", "r²SCAN+rVV10 forces on displaced atoms in VASP, 12 runs (24 atoms): 422 to 1,033 s each on 16 vCPUs (AMD EPYC, Intel Xeon).", "r²SCAN+rVV10 relaxation under constant forces in VASP, 9 runs (24 atoms): 649 to 2,048 s each on 16 vCPUs (AMD EPYC, Intel Xeon).", "r²SCAN+rVV10 levels on a fine mesh in VASP (24 atoms): 392 s on 16 vCPUs (Intel Xeon).", "PBEsol relaxation under constant forces in VASP, 3 runs (24 atoms): 242 to 1,255 s each on 16 vCPUs (AMD EPYC, Intel Xeon).", "PBEsol levels on a fine mesh in VASP, 3 runs (24 atoms): 166 to 326 s each on 16 vCPUs (AMD EPYC, Intel Xeon).", "LDA relaxation in VASP, 3 runs (12 to 24 atoms): 314 to 507 s each on 16 vCPUs (AMD EPYC, Intel Xeon).", "LDA forces on displaced atoms in VASP, 7 runs (24 atoms): 537 to 887 s each on 16 vCPUs (AMD EPYC, Intel Xeon).", "LDA permittivity and Born charges by perturbation theory in VASP (24 atoms): 1,329 s on 16 vCPUs (AMD EPYC).", "LDA relaxation under constant forces in VASP, 2 runs (24 atoms): 489 to 897 s each on 16 vCPUs (AMD EPYC, Intel Xeon).", "LDA levels on a fine mesh in VASP (24 atoms): 298 s on 16 vCPUs (AMD EPYC).", "HSE06 single point in VASP, 2 runs (24 atoms): 859 to 901 s each on 32 vCPUs (AMD EPYC, Intel Xeon).", "dielectric-dependent hybrid single point in VASP (24 atoms): 825 s on 32 vCPUs (AMD EPYC)."]}